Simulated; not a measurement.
{"property": "migration barrier of a dopant or an impurity", "host": "Ga2O3", "host_structure": "β-phase", "guest": "Sn", "defect": "interstitial Sn", "charge": 2, "unpaired_electrons": 0, "choice_of_charge": "A rough first look in r²SCAN tried the charges +4, +2 and 0. This one was taken as the lowest of those over part of the gap. It needn't be the stable one at a given Fermi level.", "definition": "The highest point of the lowest path that was found on which the guest can travel without end in at least one direction, counted from the defect's lowest form (a form is a relaxed local minimum), at a fixed charge and spin. As for diffusion in equilibrium, the path needn't pass through that form, though a guest that starts there has to get out of it first. The guest may take a host atom's site while that atom stays beside it (within 3.3 Å for the lowest form, unless the path has a lower one, and about 4.5 Å on the way, or 0.3 Å more in the larger cell). It leaves out the energy to form the defect, and any trapping at others.", "method": "Plane-wave PAW DFT in our DFT code, on the host's r²SCAN lattice, with the supercell fixed and all atoms free. Forms were relaxed from many starts and joined by climbing-image elastic bands, in r²SCAN at 420 eV, in 90 sites with one mean-value k-point. The search then went on from its low forms and hops in 240 sites with one mean-value k-point. In all it took 174 relaxations and 166 bands in r²SCAN. r²SCAN's barrier is from single points on the deciding structures, at 520 eV with 2×2×2 k-points. HSE06's adds to each of those the change from r²SCAN to HSE06 in the 90-site cell, where both relaxed the forms and the bands. HSE06 had no search of its own. The barrier has no spin polarisation. Single points at 420 eV, with the searches' k-points, then tested the lowest form and the highest saddle against r²SCAN's triplet and, if that lay under 2.5 eV above, against a start with opposite spins. Warnings about magnetism can come from those. A charged cell has a uniform background, and no correction, which would nearly cancel in a barrier. There is no zero-point, thermal, spin–orbit or added dispersion term.", "known_errors": "Against measured barriers of interstitials, r²SCAN missed 13 in covalent semiconductors, mostly silicon, by 0.11 eV on average (at worst 0.75 too low); 5 of H, Li and He in TiO₂, SnO₂ and In₂O₃ by 0.42 eV on average (at worst 1.15 too low); and 10 loosely measured ones, most in nitrides, by 0.43 eV on average (at worst 1.15 too low). HSE06 did about as well. None was of a halogen or in HfO₂, ZrO₂ or Al₂O₃, and a measured barrier can include trapping or be along a harder direction. The search can miss a lower form or path. A second one, with other random starts and twice the effort, moved 3 of 97 barriers by over 0.1 eV. VASP, on the same structures, came within 0.02 eV of 18 r²SCAN barriers of closed-shell defects in hosts with a gap, on average, and 0.11 at worst.", "migration_barrier_eV": {"r2SCAN": 1.14, "HSE06": 1.08}, "r2SCAN_barrier_is_for_travel": "along [0 1 0]", "directions": {"about": "These are r²SCAN's as relaxed, and those by extent count from form A. Directions and planes are in the conventional cell, and stand for their equivalents, which together may span more dimensions than one path does. All but the lowest had a lighter search, and so are upper bounds.", "r2SCAN_barriers_by_extent_of_travel_eV": {"along [0 1 0]": 1.14, "within the (0 0 1) plane": 2.13, "in all three dimensions": 2.15}}, "path": {"about": "Structures and energies here are r²SCAN's as relaxed, before the final single points, and energies count from form A. A letter stands for all of a form's copies by symmetry, and a hop may be taken either way. Up to five of the lowest forms are listed, with those on the path. Other atoms than those named may lie well off their sites.", "forms": {"A": {"r2SCAN_energy_eV": 0.0, "is": "Sn between the sites. Nearest to the guest are 4 O at 2.06 to 2.14 Å and 1 Ga at 2.45 Å."}, "B": {"r2SCAN_energy_eV": 0.04, "is": "Sn 1.0 Å from a site of Ga, with a displaced Ga atom 2.5 Å from it. Nearest to the guest are 4 O at 1.99 to 2.21 Å and 1 Ga at 2.48 Å."}, "C": {"r2SCAN_energy_eV": 0.31, "is": "Sn on a site of Ga, with a displaced Ga atom 2.5 Å from it. Nearest to the guest are 3 O at 1.98 to 2.06 Å and 1 O at 2.32 Å."}, "D": {"r2SCAN_energy_eV": 0.38, "is": "Sn on a site of Ga, with a displaced Ga atom 2.5 Å from it. Nearest to the guest are 4 O at 1.99 to 2.10 Å."}, "E": {"r2SCAN_energy_eV": 0.42, "is": "Sn between the sites. Nearest to the guest are 3 O at 2.02 to 2.06 Å and 1 O at 2.34 Å."}, "F": {"r2SCAN_energy_eV": 0.72, "is": "Sn between the sites. Nearest to the guest are 1 O at 1.96 Å and 3 O at 2.16 to 2.35 Å."}, "G": {"r2SCAN_energy_eV": 0.78, "is": "Sn between the sites. Nearest to the guest are 4 O at 2.01 to 2.12 Å."}}, "hops": [{"hop": 1, "between": ["A", "E"], "largest_moves": "O by 0.9 Å, Ga by 0.8 Å, O by 0.8 Å and Sn by 0.7 Å", "r2SCAN_energies_along_it_eV": [0.0, 0.18, 0.4, 0.84, 0.63, 0.42]}, {"hop": 2, "between": ["E", "G"], "largest_moves": "O by 0.9 Å, O by 0.8 Å, Ga by 0.8 Å and Sn by 0.7 Å", "r2SCAN_energies_along_it_eV": [0.42, 0.54, 0.82, 0.95, 0.78]}, {"hop": 3, "between": ["G", "F"], "largest_moves": "Sn by 1.2 Å and Ga by 1.2 Å", "r2SCAN_energies_along_it_eV": [0.78, 0.97, 1.14, 1.05, 0.85, 0.72], "is_the_highest": true}, {"hop": 4, "between": ["F", "F"], "largest_moves": "Sn by 1.1 Å", "r2SCAN_energies_along_it_eV": [0.72, 0.86, 0.88, 0.82, 0.72]}], "a_sequence_of_hops_that_repeats": [1, 2, 3, 4, 3, 2, 1], "at_the_highest_saddle": "Nearest to the guest are 3 O at 1.96 to 2.10 Å.", "in_HSE06": "Its value is from another path than this one, which comes close in r²SCAN."}, "r2SCAN_as_relaxed_by_sites_in_the_supercell_eV": {"90": 1.26, "240": 1.14, "90, for the larger cell's form and saddle": 1.26}, "structures": {"about": "The cells are the host's r²SCAN ones. The atoms are those within 4.5 Å of the guest, in Å from it, as r²SCAN relaxed them. The saddle needn't lie beside the lowest form.", "space_group": "C2/m (12)", "conventional_cell_ang": [[12.255, 0.0, 0.0], [0.0, 3.039, 0.0], [-1.386, 0.0, 5.64]], "supercell_ang": [[13.641, 0.0, -5.64], [-2.772, 9.117, 11.281], [-2.772, -9.117, 11.281]], "lowest_form": ["Sn 0.00 0.00 0.00", "O 0.41 1.93 0.59", "O 0.41 -1.93 0.59", "O -1.32 0.00 -1.61", "O -1.74 0.00 1.24", "Ga 1.80 0.00 -1.66", "Ga -2.78 0.00 -0.39", "Ga 1.15 -1.62 2.25", "Ga 1.15 1.62 2.26", "O 2.03 0.00 2.27", "O 1.13 1.64 -2.42", "O 1.13 -1.64 -2.42", "O 3.17 0.00 -0.46", "Ga 0.93 -3.11 -0.88", "Ga 0.93 3.11 -0.88", "Ga -0.87 -1.55 -3.02", "Ga -0.87 1.55 -3.02", "O -0.96 -3.00 -1.57", "O -0.96 3.00 -1.57", "O -0.31 -1.50 3.38", "O -0.31 1.50 3.38", "Ga -2.19 -1.57 2.67", "Ga -2.19 1.57 2.67", "Ga -2.31 -3.06 -0.28", "Ga -2.31 3.06 -0.28", "O -3.44 -1.64 -0.58", "O -3.44 1.64 -0.58", "O -1.92 -3.05 1.50", "O -1.92 3.05 1.50", "O -0.46 0.00 -4.11", "O 2.85 -3.01 -0.54", "O 2.85 3.01 -0.54", "Ga 4.01 1.61 -0.20", "Ga 4.01 -1.61 -0.20", "O 2.10 -3.14 2.41", "O 2.10 3.14 2.41"], "highest_saddle": ["Sn 0.00 0.00 0.00", "O 0.97 1.16 -1.25", "O -1.96 -0.39 0.28", "O 0.80 -1.84 -0.62", "Ga 1.48 1.09 1.74", "Ga 1.38 -1.98 1.19", "O -0.83 -0.35 -2.59", "O -0.17 1.23 2.57", "O 2.42 -0.46 1.44", "Ga 1.48 -0.21 -2.45", "Ga -2.42 -0.38 -1.61", "O -0.13 -1.84 2.31", "Ga -2.17 1.26 1.77", "O -1.63 2.59 0.47", "Ga -2.09 -1.92 1.67", "O 3.13 -0.35 -1.60", "Ga -2.10 2.69 -1.33", "Ga 1.16 2.81 -2.07", "O 2.24 2.65 1.29", "O -2.21 -0.33 2.98", "O -1.68 -3.37 0.46", "O -3.19 1.24 -1.66", "O -0.78 2.70 -2.67", "Ga -0.34 -0.31 3.84", "Ga 1.10 -3.36 -1.90", "O 1.30 -1.84 -3.36", "O 1.31 1.22 -3.66", "O -3.23 -1.97 -1.67", "Ga -2.14 -3.40 -1.31", "O -0.77 -3.32 -2.58", "Ga -0.64 1.22 -4.11", "O 0.75 4.20 -0.80", "O -3.98 1.18 1.29", "O 1.64 -0.28 4.02", "O 2.30 -3.50 1.32", "O 3.05 2.72 -1.66", "Ga 4.05 1.22 -1.29", "Ga 1.19 4.15 0.98", "Ga -0.67 -1.84 -4.02"]}, "warnings_in_any_run_including_those_set_aside": {"cutoff_below_recommended": "The cutoff of 420 eV is below the recommended 500 eV.", "neb_end_point": "The first end point is at least 0.014 eV higher than another geometry on the same side of the energy maximum, so the barrier from this end point is underestimated.", "lost_moment": "An atom or the cell lost its initial magnetic moment."}, "run_times": ["a first look at one charge, with several r²SCAN relaxations side by side, in our DFT code (91 atoms): 227 s on 16 vCPUs (AMD EPYC).", "a stretch of the search, which is many r²SCAN relaxations and elastic bands, in our DFT code, 7 runs (91 to 241 atoms): 482 to 6,391 s each on 16 vCPUs (AMD EPYC).", "r²SCAN single point, in our DFT code, 2 runs (91 atoms): 18 to 20 s each on 16 vCPUs (AMD EPYC).", "r²SCAN single point, at the higher cutoff and on the finer mesh, in our DFT code, 5 runs (241 atoms): 229 to 278 s each on 16 vCPUs (AMD EPYC).", "relaxations in r²SCAN and then in HSE06, in our DFT code, 2 runs (91 atoms): 103 to 131 s each on 16 vCPUs (AMD EPYC).", "elastic bands in r²SCAN and then in HSE06, with their ends' relaxations, in our DFT code, 3 runs (91 atoms): 382 to 658 s each on 16 vCPUs (AMD EPYC).", "HSE06 single point, in our DFT code (91 atoms): 67 s on 16 vCPUs (AMD EPYC).", "r²SCAN single points that test a closed shell against spin-polarised states, in our DFT code (241 atoms): 488 s on 16 vCPUs (AMD EPYC).", "r²SCAN and HSE06 single points that test a closed shell against spin-polarised states, in our DFT code, 2 runs (91 atoms): 310 to 358 s each on 16 vCPUs (AMD EPYC)."]}